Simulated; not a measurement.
{"formula": "La2Ni3PtP4", "space_group": "P-4m2", "property": "optical response and colour of a metal", "method": {"name": "r²SCAN", "program": "dft", "known_error": "In our tests on 21 metals, its reflectance near 633 nm missed the measured one by 4 percentage points in the median, but by 19 to 28 in copper, TiN and AuAl₂, and in an earlier test by 38 in VN."}, "notes": ["The spectrum is that of independent particles, without local fields or spin–orbit coupling. The free electrons' damping isn't calculated, but taken as 0.1 eV. The transitions between bands are smeared by 0.1 eV, and their lifetimes, which would smooth peaks and dips, are left out.", "A reflectance is a flat surface's at normal incidence, and the colour is that of its mirror reflection in daylight. They and ε are means over polarisations. The film is free-standing and has that mean ε, and the sunlight is AM1.5G. The sphere is far smaller than the wavelength, and a value for a range is a mean over photon energy.", "r²SCAN misplaces the f levels of La, so the transitions from or to them are unreliable.", "The lowest plasmon is taken as the first energy at which ε₁ rises through zero with an ε₂ under 2, or under 5 if that zero is sharp. The strongest peak of energy loss can lie far higher. Over 8 eV ε₁ often grazes zero, so the plasmon can be many eV wide, and another zero could have counted. Its energy hasn't been tested against measurement."], "values": {"unscreened_plasma_energy_of_free_electrons_eV": 3.57, "least_unscreened_plasma_energy_over_polarisations_eV": 2.88, "polarisation_of_plasmon_and_onset": "across c", "lowest_plasmon_eV": 16.53, "interband_onset_eV": null, "reflectance_percent": {"450 nm": 44, "550 nm": 45, "633 nm": 50, "650 nm": 50}, "permittivity_at_633_nm": {"ε1": 1.8, "ε2": 17}, "interband_ε2": {"0.5 eV": 41, "0.75 eV": 44, "1 eV": 31, "1.25 eV": 16, "1.5 eV": 17, "2 eV": 17, "3 eV": 12, "5 eV": 11}, "colour_CIELAB": {"L*": 73, "a*": 3, "b*": 2, "C*": 3}, "sunlight_absorbed_by_an_opaque_piece_percent": 48, "daylight_through_a_10_nm_film_percent": 30, "width_of_hyperbolic_range_eV": 0.0, "absorption_of_a_small_sphere_in_water_um2_per_um3": {"400 to 700 nm": 16, "700 to 1350 nm": 6.7}, "mean_interband_ε2_from_800_to_2500_nm": 29}, "structure": {"cell": {"a": 4.153, "c": 9.317}, "sites": [["La", "2g", 0, 0.5, 0.2582], ["Ni", "1a", 0, 0, 0], ["Ni", "2g", 0, 0.5, 0.6075], ["Pt", "1b", 0.5, 0.5, 0], ["P", "1c", 0.5, 0.5, 0.5], ["P", "1d", 0, 0, 0.5], ["P", "2g", 0, 0.5, 0.8628]], "relaxed_in": "r²SCAN", "starting_structure": "a calculated one from the Alexandria database"}, "ground_state": {"method": "r²SCAN", "program": "dft", "energy_above_hull_meV_per_atom": 61, "magnetic_order": "none"}, "notes_on_the_results": {"notes": ["The free electrons' plasma energy is 3.57 eV (3.9 across c and 2.9 along c). The plasmon is given for light polarised across c, where the crystal conducts best. That polarisation's ε₁ first rises through zero at 1.31 eV, but with an ε₂ of 15 that is too damped to count as a plasmon. The lowest zero that is sharp, or has little loss, is the plasmon at 16.53 eV.", "For light polarised across c, the ε₂ of the transitions between bands is already over 1 at 0.3 eV, the lowest energy that is looked at, so no onset is given. A clear window, in which it stays under 1 just above the plasmon, is looked for only where the plasmon lies under 5 eV.", "At 633 nm, depending on the polarisation, it reflects 52% across c and 45% along c, a contrast of 7 points.", "The absorption of a small sphere of it in water has no strong, clear peak between 0.5 and 5 eV, but rises to 44 μm² per μm³ by 5 eV. The sphere's plasmon needs ε₁ near −3.5 and a small ε₂.", "From 5.00 eV to 5.92 eV, ε₁ is negative for one polarisation and positive for another, and that is the widest of several such stretches. But to count as hyperbolic it has to be larger in size than ε₂ in both, and no such range is 0.05 eV wide. Within that stretch it comes nearest at 5.60 eV, where ε is −1.0 + 8.0i across c and 0.84 + 6.7i along c."]}, "run_times": {"this_property": ["r²SCAN single point with independent-particle optics (10 atoms, 384 k-points, 192-point k-mesh for the optics, 151 bands, k·p interpolation between the k-points): 1.7 min on 4 vCPUs (AMD EPYC)."]}}